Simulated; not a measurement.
{"formula": "Ag2MgGeO4", "space_group": "I-4", "property": "point defect", "of": {"defect": "Nd on Ag's site", "site": ["Ag", "2c", 0, 0.5, 0.25]}, "method": {"name": "r²SCAN supercell at one k-point, searched from several starting structures in PBEsol, corrected for its size, and set against HSE06's band edges, with the 4f electrons of Nd held in the core, as many as Nd³⁺ has", "program": "VASP 6.6.1, with our DFT code for the band edges and the permittivity, and pydefect 0.10.1 for the correction", "known_error": "This sort of defect wasn't checked systematically, but donors' levels deeper than 0.1 eV were 0.4 eV from measured ones on average, and anion vacancies' 0.6 eV; any level at which the 4f shell of Nd gains or loses an electron is missing, and so is any charge that needs one; formation energies were 0.5 eV off for Schottky and Frenkel pairs, nearly all in halides, and a like calculation of neutral oxygen vacancies was 0.8 eV off."}, "notes": ["Charges from +2 to 0 were calculated, in a supercell of 64 atoms whose images lie 10.1 Å apart. There, at one mean-value k-point, away from Γ, VASP relaxed nine defect structures with PBEsol, and then, with r²SCAN, the best at each charge that the defect held. A relaxation stops, often at its first step in the second functional, once it is predicted to gain under 4 meV more in the first or 8 meV in the second, and that gain is counted. One that runs out of steps may have up to 50 meV left. The size correction (after Kumagai and Oba) uses a static permittivity of 8.4 to 12.4 by axis. Of two sites it is on the one that is lowest at a charge of +2, by 0.03 eV in PBEsol. Its other charges were started only there, and on another site its levels may differ.", "Only the nearest neighbours are listed, so longer bonds may be left out.", "The remaining notes are on the crystal's structure and ground state.", "r²SCAN puts Cu's and Ag's filled d levels too high, so such a compound's gap is typically 0.8 to 1.5 eV too narrow, and can close."], "caution": "Some of these results are doubtful; see the notes after them.", "values": {"host_band_gap_eV": 1.98, "stable_charges": [2, 1, 0], "further_charges_may_be_stable": true, "transition_levels": [{"charges": "+2/+1", "above_valence_band_eV": 1.79, "below_conduction_band_eV": 0.19, "kind": "shallow donor"}, {"charges": "+1/0", "above_valence_band_eV": 1.93, "below_conduction_band_eV": 0.05, "kind": "shallow donor"}], "formation_energy_with_fermi_level_at_valence_band_top_eV": {"+2": -0.7, "+1": 1.09, "0": 3.02}, "formation_energy_with_fermi_level_in_mid_gap_eV": 1.28, "growth_for_these_energies": {"chemical_potentials_from_elements_at_0_K_eV": {"Nd": -9.19, "Ag": -0.06}, "in_equilibrium_with": ["the phases into which the crystal would decompose, in its place", "solid Ag₄GeO₄ (structure by analogy)", "solid Mg₂GeO₄ from the Materials Project", "solid Ag₅GeO₄ from the Materials Project", "solid MgGeO₃ from the Materials Project", "solid Nd₂Ge₂O₇ (structure by analogy)"]}}, "structure": {"cell": {"a": 5.054, "c": 8.599}, "sites": [["Ag", "2a", 0, 0, 0], ["Ag", "2c", 0, 0.5, 0.25], ["Mg", "2b", 0, 0, 0.5], ["Ge", "2d", 0, 0.5, 0.75], ["O", "8g", 0.1624, 0.2665, 0.6324]], "relaxed_in": "r²SCAN", "starting_structure": "a calculated one from the Alexandria database"}, "ground_state": {"method": "r²SCAN", "program": "our DFT code", "energy_above_hull_meV_per_atom": 42, "magnetic_order": "none"}, "notes_on_the_results": {"notes": ["Aligned by the mean electrostatic potential, HSE06's valence-band top lies 0.87 eV below r²SCAN's, and its conduction-band bottom 0.34 eV above r²SCAN's, whose gap is 0.78 eV with the supercell's settings. Unless it is said below, a deep level stays put while those edges move, so its depth changes by that edge's shift.", "The level (+2/+1) is shallow: no deeper state of its electron was found by a search that began in PBEsol, and a hydrogen-like model with a calculated band mass of 0.31 free-electron masses binds it by roughly 0.19 eV. The level (+1/0) is shallow: no deeper state of its electron was found by a search that began in PBEsol, and a hydrogen-like model with a calculated band mass of 0.31 free-electron masses binds it by roughly 0.047 eV.", "At a charge of +2, it has 6 O at 2.32 to 2.69 Å, where Ag had 4 O at 2.40 Å, and lies 0.4 Å off the site.", "By these energies the crystal can't form from O₂ at 1000 K and 1 bar (−1.10 eV for O), so, of the growths that its competing phases allow, the one that needs the least of that gas is taken, whether or not it is the best. These energies put the crystal 42 meV per atom above its competing phases of other formulas, so it is taken as level with them, which narrows the chemical potentials' range or fixes them.", "The 4f electrons of Nd are held in the core, so any band edge, level or trapping that they would bring is left out. No run was made at a negative charge, since the search stops where PBEsol shows no level of the defect's own for more electrons, so such a state isn't ruled out.", "With the Fermi level less than 0.35 eV above the valence-band top its energy is below zero, so it would form until it had pushed the Fermi level back."]}, "run_times": {"this_property": ["Our DFT code, r²SCAN single point (8 atoms, 75 k-points): 3 s on 4 vCPUs (AMD EPYC 9R05).", "Our DFT code, HSE06 single point with band energies (8 atoms, 128 k-points, bands at 1 k-point): 35 s on 16 vCPUs (Intel Xeon).", "Our DFT code, r²SCAN single point with band energies (8 atoms, 6×6×6 k-mesh, bands at 4 k-points): 6 s on 4 vCPUs (Intel Xeon 6975P-C).", "Our DFT code, r²SCAN DFPT Γ-point phonons, permittivity and Born charges with their ground state (8 atoms, 6×6×6 k-mesh, further k-points of its own for the field's response): 1.9 min on 4 vCPUs (AMD EPYC 9R45).", "pydefect, finite-size charge corrections, 6 runs: 2 to 3 s each on 4 vCPUs (AMD EPYC), summing to 13 s.", "Its runs, timed or not, include those on the perfect crystal, and any on an element, but not those behind its hull of competing phases."]}}